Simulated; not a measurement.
{"formula": "Ce2InBr8", "space_group": "C2/m", "property": "altermagnetism and spin splitting", "method": {"name": "r²SCAN+U (U = 1 eV on Ce)", "program": "dft", "known_error": "Its classing of a given order agreed with a second analysis for all 137 antiferromagnets in our tests, so it is as sure as the calculated order and structure."}, "notes": ["These values belong to the calculated collinear order, which may well not be the real one, and another order would have others.", "The remaining notes are on the crystal's structure and ground state.", "In our tests on UO₂, CeO₂ and CeF₃, the gap in r²SCAN+U was about 1 to 3 eV too narrow (against the measured gaps in Chen and Kaltsoyannis, J. Phys. Chem. C 126, 11426, 2022; Lukens et al., Chemical Science, 2023; and Itoh et al., Journal of Luminescence, 2009).", "r²SCAN+U can choose the wrong magnetic order, or give one to a crystal that really has none."], "caution": "The crystal's structure or ground state is in some doubt; see the notes after the results.", "structure": {"cell": {"a": 12.231, "b": 9.201, "c": 6.958, "beta": 105.36}, "sites": [["Ce", "4i", 0.3187, 0, 0.5481], ["In", "2a", 0, 0, 0], ["Br", "4i", 0.1297, 0, 0.7292], ["Br", "4i", 0.4369, 0, 0.2292], ["Br", "8j", 0.1604, 0.2024, 0.2536]], "relaxed_in": "r²SCAN+U (U = 1 eV on Ce)", "starting_structure": "a calculated one from the Alexandria database"}, "values": {"is_altermagnet": false, "largest_spin_moment_within_a_sphere_μB": 1.03}, "ground_state": {"method": "r²SCAN+U", "program": "dft", "energy_above_hull_meV_per_atom": 105, "magnetic_order": "antiferromagnetic", "kind_of_order_is_decided_in_this_method": false}, "notes_on_the_results": {"notes": ["In the calculated order, spins are parallel out to 4.66 Å, and opposed in all of the Ce–Ce pairs at 4.88 Å and in none at 6.67 Å. The real crystal's pattern can be another.", "It isn't an altermagnet, since a translation takes one spin's atoms to the other's, which makes the two spins' bands the same at every k-point. None of the orders that were searched is one.", "The remaining notes are on the crystal's structure and ground state.", "The crystal's relaxation moved far from the starting structure.", "The magnetic order is undecided, since the states that were compared may fill their orbitals differently."]}}